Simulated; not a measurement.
{"material": "amorphous SiO₂/largely crystalline HfO₂ with an oxide layer of 50% Ba and 50% Nd", "family": "dipole layers between amorphous silica and largely crystalline hafnia", "design": {"dopant": "Ba", "codopant": "Nd", "share": 50}, "added_cations_1e14_per_cm2": {"Ba": 3.63, "Nd": 3.63}, "method": "Learned potentials made this structure. NEP89 quenched the two films, and PET-MAD relaxed them, and then, with every mass set to 25 u, melted the middle of the stack at 5000 K, held it at 3200 K for 4.5 ps, cooled it to 1400 K in 9 ps and then to 100 K, and relaxed it. r²SCAN in our DFT code at 500 eV (PAW, Γ point, dipole correction) then relaxed it for up to 12 steps, towards 0.12 eV/Å. Atoms tagged 0 stayed where the potentials put them, and those tagged 2 moved as one body. The undoped stacks' and crystalline oxides' values were calculated beforehand in our DFT code, with the same PAW files. A threshold shift is the vacuum step of a blank, which is the same stack with a layer of HfO₂, less this stack's. The learned potential is poor for open 4f shells, so it melted La in place of Nd, and only the DFT relaxation tells the two apart. There Nd is trivalent, with its 4f electrons held in the core, so their levels are left out of the gap.", "check_against_measurements": "This method missed its check: for six elements, differences between mean shifts were 0.32 V off, where 0.25 was allowed and predicting no change gives 0.44. That supports a large change's direction, and not its size. The other quantities are unchecked. No measured shift was compared for Ba. No measured shift was compared for Nd.", "limits": "There is no silicon channel, gate metal or fixed charge, and the layer was put at the interface by hand. The potentials have no explicit long-range electrostatics. PET-MAD's energies favour large dipoles more than r²SCAN's do, so it probably exaggerates differences between layers. The slab's free faces can set its gap. The melt's height is fixed by an assumed volume for each oxide, which the added thickness mostly repeats.", "note": "This is one small glass. Its step scatters from glass to glass by 0.6 to 1.2 V, depending on the layer, so only the mean of many is a prediction. A state's shares are as our DFT code divides it among the atoms, and another division would give other shares.", "caution": "Some of these results are doubtful; see the notes after them.", "zero_of_the_shifts": "The blank only adds HfO₂ to HfO₂, which should shift nothing, yet its vacuum step lies 0.26 ± 0.05 V from that of the stack with no layer, for an unknown cause. So the zero of these shifts is unsure by about that much, and those from the blank were mostly more negative than the measured ones.", "threshold_shift_of_all_cells_V": {"mean": -1.04, "standard_error": 0.076, "cells": 128, "mean_from_the_stack_with_no_layer": -0.775}, "r2SCAN": {"vacuum_step_hafnia_less_silica_eV": -1.183, "slab_gap_eV": 4.063, "highest_filled_state_shares": {"O": 0.94, "Si": 0.01, "Hf": 0.03, "Ba": 0.02, "Nd": 0.01}, "lowest_empty_state_shares": {"O": 0.56, "Si": 0.01, "Hf": 0.21, "Ba": 0.05, "Nd": 0.17}, "threshold_shift_V": -0.642, "largest_force_left_eV_per_angstrom": 0.067, "dopants": {"Ba": {"effective_coordination_number": 5.72, "oxygen_bond_angstrom": 2.74, "share_of_its_oxygens_on_Si": 0.71, "share_of_its_oxygens_on_Hf": 0.35}, "Nd": {"effective_coordination_number": 5.46, "oxygen_bond_angstrom": 2.385, "share_of_its_oxygens_on_Si": 0.05, "share_of_its_oxygens_on_Hf": 0.89}}, "Si_O_Si_bridges": 44, "oxygens_on_one_Si": 8, "O_O_bonds": 0}, "structure_from_the_learned_potentials": {"cell_angstrom": [10.5, 10.5, 30.0], "elements": "O Si O O O O O O Si Si O O O Si O O O Si O O Si O O O Si Si O Si Si Si Si O O O O O O Si Si O Si O Si O O O O O Si Si O O O Si O O O Si O O Si O Si O O Si Si O O O O O Hf O O O Hf O O O O O O O O O Hf O Hf O O O O O O O Hf O O O O O Hf O Hf O O O Hf O Hf Hf Hf O O O Hf O Hf Hf O O O Hf Hf O Hf O Hf O O Hf O O O Hf O Hf Hf Hf O Hf O O Ba O O Nd O O Ba Nd O O O Ba Nd Ba O Nd O O", "tags": "110000110001111101010001101100011000100010010101110001001001010101101000212111222211222212122122111221111212222212121111211221222122111112122111111111111111111111", "positions_angstrom": [[9.419, 3.284, 12.41], [0.694, 1.29, 9.44], [7.84, 9.416, 5.874], [8.157, 5.403, 7.663], [1.144, 0.239, 6.121], [3.814, 4.537, 5.861], [6.319, 8.858, 10.756], [6.475, 0.867, 9.979], [5.002, 1.686, 6.396], [2.759, 5.348, 6.824], [5.724, 2.92, 5.65], [5.186, 3.069, 10.352], [4.108, 10.045, 10.073], [2.83, 10.167, 11.139], [7.756, 8.298, 12.942], [4.247, 4.733, 12.162], [7.448, 3.324, 9.172], [10.23, 3.852, 11.159], [1.737, 1.59, 8.243], [2.056, 8.717, 11.43], [8.158, 5.497, 6.036], [0.932, 2.723, 5.922], [3.029, 6.828, 6.242], [9.387, 4.794, 10.09], [0.472, 8.428, 11.683], [9.995, 9.21, 8.926], [10.029, 8.486, 10.356], [1.284, 5.738, 12.908], [6.322, 9.556, 6.44], [4.019, 7.942, 6.858], [8.679, 4.283, 8.713], [5.454, 5.693, 10.126], [2.757, 6.318, 13.329], [1.177, 5.092, 6.723], [6.14, 9.698, 8.058], [0.122, 8.522, 5.878], [0.578, 5.118, 14.227], [4.744, 5.787, 8.72], [5.435, 4.437, 6.105], [9.903, 0.354, 8.976], [4.369, 5.944, 13.259], [5.652, 0.36, 5.78], [0.051, 3.935, 6.5], [5.254, 7.24, 12.707], [9.838, 3.474, 7.895], [6.835, 4.316, 12.024], [8.956, 8.503, 7.914], [1.564, 0.449, 10.485], [8.939, 9.168, 13.738], [6.161, 2.331, 9.287], [4.578, 7.365, 8.294], [5.369, 8.294, 6.026], [9.338, 4.465, 5.547], [6.19, 8.575, 12.406], [8.583, 6.984, 5.636], [2.973, 9.179, 6.767], [0.239, 2.574, 10.279], [1.333, 9.26, 6.724], [5.412, 1.902, 7.941], [5.126, 5.374, 14.555], [9.041, 8.372, 6.292], [3.067, 0.401, 12.534], [1.845, 1.586, 6.623], [1.16, 7.268, 16.764], [5.596, 4.886, 7.667], [5.51, 4.453, 11.197], [5.713, 9.912, 9.664], [3.397, 1.702, 6.213], [10.209, 9.482, 12.685], [3.217, 5.222, 8.406], [0.969, 8.95, 8.281], [6.674, 5.241, 5.406], [6.494, 7.751, 24.168], [9.498, 8.227, 14.915], [10.45, 6.012, 24.541], [9.658, 8.087, 18.637], [0.024, 8.979, 16.542], [1.452, 6.513, 19.671], [2.392, 9.509, 24.588], [5.197, 9.5, 24.537], [2.711, 4.253, 22.764], [10.491, 4.264, 22.578], [4.342, 9.46, 20.854], [9.401, 2.338, 21.003], [2.393, 6.003, 24.582], [7.966, 0.754, 22.777], [6.492, 0.752, 24.164], [7.638, 9.505, 24.594], [8.057, 2.322, 19.338], [10.497, 0.755, 22.581], [6.823, 8.196, 19.201], [10.443, 2.516, 24.532], [2.716, 0.754, 22.773], [1.181, 4.47, 17.902], [5.247, 7.745, 22.579], [7.969, 7.758, 22.783], [0.586, 5.465, 16.213], [4.145, 4.486, 18.566], [9.951, 2.325, 15.898], [5.24, 4.25, 22.571], [2.386, 2.508, 24.583], [3.949, 6.026, 20.96], [0.207, 0.709, 20.518], [6.978, 0.406, 19.838], [5.144, 0.958, 20.402], [10.499, 7.77, 22.588], [9.412, 6.189, 20.835], [7.963, 4.26, 22.771], [3.831, 6.002, 23.054], [7.634, 2.505, 24.583], [9.081, 6.008, 23.067], [1.243, 4.257, 24.161], [2.812, 5.925, 18.158], [5.246, 0.747, 22.576], [9.296, 9.483, 20.852], [5.196, 5.996, 24.533], [5.292, 7.523, 20.363], [2.941, 5.374, 16.305], [0.119, 7.769, 20.449], [8.251, 9.617, 18.946], [5.192, 2.503, 24.53], [3.146, 2.1, 15.804], [6.323, 5.769, 20.043], [1.249, 7.758, 24.171], [1.243, 0.757, 24.166], [9.168, 5.665, 16.483], [3.832, 9.504, 23.06], [7.639, 6.001, 24.592], [9.076, 2.509, 23.058], [3.938, 2.537, 20.973], [10.448, 9.516, 24.552], [3.827, 2.504, 23.053], [3.996, 0.565, 18.806], [3.909, 7.704, 18.749], [0.945, 10.312, 15.445], [8.218, 1.424, 15.938], [1.366, 2.017, 19.668], [6.489, 4.252, 24.159], [2.914, 9.462, 19.172], [9.085, 9.508, 23.072], [2.717, 7.756, 22.776], [4.961, 4.286, 20.416], [1.468, 9.88, 17.903], [1.458, 9.48, 20.578], [3.629, 10.098, 14.785], [8.986, 4.027, 18.981], [6.872, 2.523, 14.948], [8.179, 6.095, 18.57], [0.359, 6.981, 12.387], [7.27, 2.068, 17.551], [8.132, 5.306, 13.948], [4.69, 3.672, 16.097], [9.512, 0.838, 18.906], [1.091, 4.621, 11.717], [5.643, 9.842, 13.182], [0.658, 1.54, 13.454], [0.474, 4.21, 20.21], [6.941, 1.698, 12.571], [8.629, 9.957, 16.949], [1.334, 1.763, 17.238], [8.498, 0.177, 14.17], [6.316, 2.811, 20.197]]}, "structure_after_r2SCAN": {"cell_angstrom": [10.5, 10.5, 30.0], "elements": "O Si O O O O O O Si Si O O O Si O O O Si O O Si O O O Si Si O Si Si Si Si O O O O O O Si Si O Si O Si O O O O O Si Si O O O Si O O O Si O O Si O Si O O Si Si O O O O O Hf O O O Hf O O O O O O O O O Hf O Hf O O O O O O O Hf O O O O O Hf O Hf O O O Hf O Hf Hf Hf O O O Hf O Hf Hf O O O Hf Hf O Hf O Hf O O Hf O O O Hf O Hf Hf Hf O Hf O O Ba O O Nd O O Ba Nd O O O Ba Nd Ba O Nd O O", "tags": "110000110001111101010001101100011000100010010101110001001001010101101000212111222211222212122122111221111212222212121111211221222122111112122111111111111111111111", "positions_angstrom": [[9.501, 3.33, 12.402], [0.707, 1.282, 9.446], [7.84, 9.416, 5.874], [8.157, 5.403, 7.663], [1.144, 0.239, 6.121], [3.814, 4.537, 5.861], [6.399, 8.889, 10.741], [6.499, 0.884, 9.967], [5.002, 1.686, 6.396], [2.759, 5.348, 6.824], [5.724, 2.92, 5.65], [5.172, 3.082, 10.334], [4.146, 10.042, 10.044], [2.865, 10.134, 11.102], [7.866, 8.362, 12.93], [4.313, 4.763, 12.174], [7.448, 3.324, 9.172], [10.29, 3.884, 11.131], [1.737, 1.59, 8.243], [2.094, 8.678, 11.294], [8.158, 5.497, 6.036], [0.932, 2.723, 5.922], [3.029, 6.828, 6.242], [9.417, 4.803, 10.07], [0.523, 8.423, 11.626], [9.995, 9.21, 8.926], [10.022, 8.471, 10.343], [1.368, 5.766, 12.851], [6.322, 9.556, 6.44], [4.019, 7.942, 6.858], [8.679, 4.283, 8.713], [5.467, 5.699, 10.117], [2.836, 6.383, 13.252], [1.177, 5.092, 6.723], [6.14, 9.698, 8.058], [0.122, 8.522, 5.878], [0.697, 5.131, 14.178], [4.744, 5.787, 8.72], [5.435, 4.437, 6.105], [9.903, 0.354, 8.976], [4.453, 6.019, 13.222], [5.652, 0.36, 5.78], [0.051, 3.935, 6.5], [5.334, 7.319, 12.672], [9.838, 3.474, 7.895], [6.888, 4.306, 11.96], [8.956, 8.503, 7.914], [1.604, 0.468, 10.489], [9.079, 9.212, 13.699], [6.154, 2.339, 9.284], [4.578, 7.365, 8.294], [5.369, 8.294, 6.026], [9.338, 4.465, 5.547], [6.302, 8.638, 12.393], [8.583, 6.984, 5.636], [2.973, 9.179, 6.767], [0.252, 2.572, 10.272], [1.333, 9.26, 6.724], [5.412, 1.902, 7.941], [5.251, 5.471, 14.505], [9.041, 8.372, 6.292], [3.114, 0.31, 12.52], [1.845, 1.586, 6.623], [1.305, 7.268, 16.725], [5.596, 4.886, 7.667], [5.54, 4.454, 11.178], [5.75, 9.923, 9.663], [3.397, 1.702, 6.213], [10.328, 9.517, 12.629], [3.217, 5.222, 8.406], [0.969, 8.95, 8.281], [6.674, 5.241, 5.406], [6.752, 7.85, 24.046], [9.675, 8.287, 14.869], [10.708, 6.112, 24.419], [9.898, 8.183, 18.555], [0.213, 9.035, 16.473], [1.652, 6.526, 19.614], [2.65, 9.608, 24.466], [5.455, 9.6, 24.416], [2.968, 4.353, 22.642], [10.749, 4.364, 22.456], [4.566, 9.553, 20.742], [9.643, 2.438, 20.879], [2.65, 6.102, 24.46], [8.224, 0.854, 22.655], [6.75, 0.851, 24.042], [7.896, 9.604, 24.472], [8.286, 2.413, 19.223], [10.755, 0.855, 22.459], [7.048, 8.295, 19.101], [10.7, 2.615, 24.41], [2.974, 0.853, 22.651], [1.363, 4.518, 17.809], [5.505, 7.845, 22.457], [8.227, 7.858, 22.661], [0.663, 5.478, 16.16], [4.36, 4.6, 18.404], [10.173, 2.473, 15.845], [5.498, 4.35, 22.45], [2.644, 2.607, 24.461], [4.19, 6.119, 20.843], [0.452, 0.815, 20.402], [7.251, 0.503, 19.81], [5.402, 1.065, 20.287], [10.757, 7.869, 22.466], [9.632, 6.295, 20.715], [8.221, 4.359, 22.649], [4.088, 6.102, 22.933], [7.891, 2.604, 24.461], [9.339, 6.108, 22.945], [1.501, 4.356, 24.039], [2.953, 6.016, 18.024], [5.504, 0.846, 22.454], [9.545, 9.584, 20.747], [5.453, 6.096, 24.411], [5.501, 7.616, 20.237], [3.093, 5.435, 16.183], [0.384, 7.864, 20.35], [8.48, 9.719, 18.863], [5.449, 2.603, 24.408], [3.268, 2.182, 15.723], [6.529, 5.861, 19.882], [1.506, 7.858, 24.049], [1.501, 0.857, 24.044], [9.272, 5.752, 16.468], [4.09, 9.603, 22.938], [7.896, 6.101, 24.47], [9.334, 2.608, 22.936], [4.179, 2.632, 20.852], [10.706, 9.616, 24.43], [4.085, 2.604, 22.931], [4.305, 0.636, 18.669], [4.098, 7.787, 18.633], [1.088, 10.417, 15.386], [8.457, 1.531, 15.833], [1.585, 2.135, 19.54], [6.746, 4.352, 24.038], [3.18, 9.574, 19.05], [9.343, 9.608, 22.95], [2.975, 7.856, 22.654], [5.172, 4.381, 20.273], [1.746, 9.954, 17.769], [1.697, 9.572, 20.435], [3.823, 10.18, 14.798], [9.17, 4.134, 18.888], [7.157, 2.687, 14.862], [8.421, 6.25, 18.59], [0.412, 6.985, 12.341], [7.492, 2.034, 17.469], [8.176, 5.23, 13.95], [4.742, 3.812, 16.042], [9.767, 0.93, 18.788], [1.172, 4.645, 11.655], [5.784, 9.926, 13.161], [0.883, 1.628, 13.396], [0.611, 4.285, 20.077], [7.175, 1.738, 12.493], [8.876, 10.038, 16.873], [1.494, 1.802, 17.138], [8.656, 0.229, 14.132], [6.528, 2.911, 20.03]]}, "notes_on_the_results": {"known_limit": "Where our DFT code holds a lanthanide's 4f shell in the core, it uses pslibrary's PAW files with an added f projector. That projector was set by agreement with VASP, so a repeat in VASP isn't wholly independent. "}, "run_times": ["melt and quench of 2 cells with the learned potential PET-MAD, 64 runs (162 atoms): 2,136 to 4,537 s each on 4 vCPUs (AMD EPYC, Intel Xeon).", "r²SCAN relaxation in our DFT code, 128 runs (162 atoms): 134 to 1,223 s each on 16 vCPUs (AMD EPYC, Intel Xeon).", "HSE06 single point in our DFT code, 4 runs (162 atoms): 414 to 756 s each on 16 vCPUs (AMD EPYC, Intel Xeon)."]}